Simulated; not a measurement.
{"formula": "YZrPd2", "space_group": "P4/mmm", "property": "orbital make-up of the electronic states", "method": {"name": "r²SCAN, with Löwdin's projections of the states", "program": "our DFT code", "known_error": "In our tests on 61 crystals, our DFT code and VASP agreed within 0.05 eV on a centre and 1 point on a share nine times in ten, but another choice of orbitals often changes a share by 10 to 60% of itself, and typically moves a centre by 0.1 eV, or by 0.3 for an early metal's d and 0.7 for a metal's p."}, "notes": ["Our DFT code projects the states on free atoms' orbitals, made orthogonal by Löwdin's method, and our own script averages over energy, so counts and shares are approximate.", "A shell's centre is the mean energy of the middle 80% of its filled states, over all its element's atoms, and its marks are the means around their 10% and 90% points. Its count includes its share of the bonds, so a formally empty shell has one too.", "Energies are from the Fermi level, and states are counted down to −12 eV, or −17 for Y 4d and Zr 4d. A shell may have gaps between its marks, so its centre is a mean and needn't be a level. Weight in a distant band can pull a mark far out, and the centre too.", "Densities of states are of both spins, and are converged to about 5%, except beside narrow peaks and in dips. Those at the Fermi level are averaged over about 0.1 eV, so beside a steep edge they take in its tail.", "The rest of the states lies in shells that aren't named, such as most elements' outer s, or in no orbital, as between the atoms. Most metals' empty p shells aren't projected on, so their neighbours' counts and shares take in part of that weight.", "The d shell of Y is wide enough to take in part of the neighbours' states, so its weight in the filled states and at the Fermi level can be too high."], "values": {"filled_shells": {"Y 4d": {"electrons_per_atom": 2.0, "centre_eV": -2.19, "lower_mark_eV": -4.5, "upper_mark_eV": -0.2}, "Zr 4d": {"electrons_per_atom": 2.9, "centre_eV": -2.71, "lower_mark_eV": -4.8, "upper_mark_eV": -0.3}, "Pd 4d": {"electrons_per_atom": 9.2, "centre_eV": -3.68, "lower_mark_eV": -4.6, "upper_mark_eV": -2.4}}, "states_at_the_fermi_level_per_eV_per_atom": 0.91, "mean_states_per_eV_per_atom_in_ranges_from_the_fermi_level": {"−1.5 to 0 eV": 0.54, "−0.3 to 0 eV": 0.76, "0 to 0.3 eV": 0.87, "0 to 1.5 eV": 1.01}, "shares_at_the_fermi_level_percent": {"Zr 4d": 36, "Y 4d": 31, "Pd 4d": 14, "the rest": 19}, "states_at_the_fermi_level_per_eV_per_atom_of_its_element": {"Y 4d": 1.13, "Zr 4d": 1.31, "Pd 4d": 0.25}}, "structure": {"cell": {"a": 3.394, "c": 7.022}, "sites": [["Y", "1a", 0, 0, 0], ["Zr", "1b", 0, 0, 0.5], ["Pd", "2h", 0.5, 0.5, 0.2858]], "relaxed_in": "r²SCAN", "starting_structure": "a calculated one from the Alexandria database"}, "ground_state": {"method": "r²SCAN", "program": "our DFT code", "energy_above_hull_meV_per_atom": 70, "magnetic_order": "none"}, "repeats": [{"of": "the analysis of the shells", "report": ["Our own script projected VASP's r²SCAN states of our DFT code's structure on free atoms' orbitals, made orthogonal by Löwdin's method, so counts and shares are approximate.", "Filled states per atom, of the shells that this analysis covers, with their centre, and in brackets their mean energies around the 10% and the 90% mark: Y 4d, 1.9 electrons at −2.20 eV (−4.47 to −0.23); Zr 4d, 2.9 electrons at −2.72 eV (−4.78 to −0.28); Pd 4d, 9.2 electrons at −3.68 eV (−4.63 to −2.44).", "Energies are from the Fermi level, and states are counted down to −12 eV, or −17 for Y 4d and Zr 4d. A shell may have gaps between its marks, and a little weight in a distant band can pull either one far out. The d shell of Y is wide enough to take in part of its neighbours' states, so its count can be too high."]}, {"of": "the analysis of the Fermi level", "report": ["Our own script projected VASP's r²SCAN states of our DFT code's structure on free atoms' orbitals, made orthogonal by Löwdin's method, so counts and shares are approximate.", "States at the Fermi level, per eV and per atom of each element: Y 4d 1.141, Zr 4d 1.336 and Pd 4d 0.263. So the states there are 31% Y 4d, 36% Zr 4d, 14% Pd 4d and 19% in other orbitals. The d shell of Y is wide enough to take in part of its neighbours' states, so its share can be too high.", "All the states, of both spins, per eV and atom: 0.932 at the Fermi level. Below it they average 0.755 over 0.3 eV and 0.542 over 1.5 eV, and above it 0.875 and 1.009.", "Within 1.5 eV of the Fermi level, and averaged over about 0.1 eV, that density is highest (1.37) at +0.80 eV. It is lowest (0.33) at −1.25 eV."]}], "notes_on_the_results": {"notes": ["Within 1.5 eV of the Fermi level the density of states, per eV and atom and averaged over about 0.1 eV, is highest (1.36) at +0.80 eV. Within 1.5 eV of the Fermi level it is lowest (0.33) at −1.25 eV."]}, "run_times": {"this_property": ["Our DFT code, r²SCAN single point with density of states (4 atoms, 605 k-points, 3,610-point k-mesh for the density of states): 22 s on 4 vCPUs (Intel Xeon)."]}}